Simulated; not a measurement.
{"formula": "CsGaUO2(PO4)2", "space_group": "P-1", "property": "infrared spectrum", "method": {"name": "r²SCAN, from the harmonic vibrations at Γ and the Born charges", "program": "dft", "known_error": "In our tests of r²SCAN on 200 measured infrared and Raman lines of 41 crystals, half of the frequencies were within 1.6% and nine in ten within 7%, soft ones worst, but no intensity was compared with a measurement."}, "notes": ["By symmetry, the optical modes are 45Ag, seen in Raman spectra alone; and 42Au, seen in infrared spectra alone.", "Only a few kinds of bond are examined in naming a mode's motion, so it may also stretch others.", "The lines are at their harmonic, transverse frequencies. Stability away from Γ wasn't calculated. Intensities are areas, averaged over directions and for a mole of the formula as it's written. A relative one has the largest as 100, and is null where symmetry forbids the line. Only the main shares of the kinetic energy are given.", "In our test on UO₂F₂, two programs' U–O stretches differed by 5 to 7%.", "The values leave out spin–orbit coupling.", "The remaining notes are on the crystal's structure and ground state.", "Where empty 5f levels set the gap, that in r²SCAN can be far narrower than a hybrid functional's, and we haven't tested it against measurement.", "With spin–orbit coupling a gap in r²SCAN is usually too narrow, so it needn't be nearer the real one than the gap without."], "values": {"infrared_active_lines": 42, "strongest_line_cm-1": 1077, "its_intensity_km_per_mol": 2448, "total_intensity_km_per_mol": 10482, "highest_polar_longitudinal_frequency_cm-1": 1180, "lines": [{"frequency_cm-1": 38, "symmetry": "Ag", "relative_intensity": null, "raman_active": true, "kinetic_energy": "Cs 86%"}, {"frequency_cm-1": 41, "symmetry": "Ag", "relative_intensity": null, "raman_active": true, "kinetic_energy": "Cs 68%, U 16%"}, {"frequency_cm-1": 47, "symmetry": "Au", "relative_intensity": 0, "raman_active": false, "kinetic_energy": "Cs 78%"}, {"frequency_cm-1": 52, "symmetry": "Au", "relative_intensity": 0, "raman_active": false, "kinetic_energy": "Cs 78%"}, {"frequency_cm-1": 57, "symmetry": "Ag", "relative_intensity": null, "raman_active": true, "kinetic_energy": "Cs 92%"}, {"frequency_cm-1": 59, "symmetry": "Au", "relative_intensity": 0, "raman_active": false, "kinetic_energy": "Cs 77%"}, {"frequency_cm-1": 65, "symmetry": "Ag", "relative_intensity": null, "raman_active": true, "kinetic_energy": "Cs 41%, O 26%, U 23%"}, {"frequency_cm-1": 80, "symmetry": "Ag", "relative_intensity": null, "raman_active": true, "kinetic_energy": "U 68%, O 24%"}, {"frequency_cm-1": 83, "symmetry": "Ag", "relative_intensity": null, "raman_active": true, "kinetic_energy": "O 48%, U 32%"}, {"frequency_cm-1": 89, "symmetry": "Au", "relative_intensity": 0, "raman_active": false, "kinetic_energy": "O 48%, U 28%"}, {"frequency_cm-1": 99, "symmetry": "Ag", "relative_intensity": null, "raman_active": true, "kinetic_energy": "O 59%, Ga 20%"}, {"frequency_cm-1": 101, "symmetry": "Au", "relative_intensity": 0, "raman_active": false, "kinetic_energy": "O 61%, U 18%, Ga 16%"}, {"frequency_cm-1": 104, "symmetry": "Ag", "relative_intensity": null, "raman_active": true, "kinetic_energy": "O 43%, U 41%"}, {"frequency_cm-1": 107, "symmetry": "Ag", "relative_intensity": null, "raman_active": true, "kinetic_energy": "O 73%, P 15%"}, {"frequency_cm-1": 109, "symmetry": "Au", "relative_intensity": 0, "raman_active": false, "kinetic_energy": "O 77%"}, {"frequency_cm-1": 117, "symmetry": "Au", "relative_intensity": 0, "raman_active": false, "kinetic_energy": "O 68%, P 15%"}, {"frequency_cm-1": 122, "symmetry": "Ag", "relative_intensity": null, "raman_active": true, "kinetic_energy": "O 53%, Ga 27%"}, {"frequency_cm-1": 134, "symmetry": "Ag", "relative_intensity": null, "raman_active": true, "kinetic_energy": "O 61%, Ga 26%"}, {"frequency_cm-1": 140, "symmetry": "Au", "relative_intensity": 0, "raman_active": false, "kinetic_energy": "O 46%, Ga 28%, U 20%"}, {"frequency_cm-1": 141, "symmetry": "Ag", "relative_intensity": null, "raman_active": true, "kinetic_energy": "O 80%"}, {"frequency_cm-1": 153, "symmetry": "Ag", "relative_intensity": null, "raman_active": true, "kinetic_energy": "O 67%"}, {"frequency_cm-1": 154, "symmetry": "Au", "relative_intensity": 3, "raman_active": false, "kinetic_energy": "O 75%"}, {"frequency_cm-1": 162, "symmetry": "Ag", "relative_intensity": null, "raman_active": true, "kinetic_energy": "O 58%, Ga 22%"}, {"frequency_cm-1": 168, "symmetry": "Au", "relative_intensity": 0, "raman_active": false, "kinetic_energy": "O 86%"}, {"frequency_cm-1": 170, "symmetry": "Au", "relative_intensity": 1, "raman_active": false, "kinetic_energy": "O 76%, Ga 15%"}, {"frequency_cm-1": 179, "symmetry": "Au", "relative_intensity": 3, "raman_active": false, "kinetic_energy": "O 69%, Ga 17%"}, {"frequency_cm-1": 189, "symmetry": "Ag", "relative_intensity": null, "raman_active": true, "kinetic_energy": "O 78%"}, {"frequency_cm-1": 195, "symmetry": "Au", "relative_intensity": 5, "raman_active": false, "kinetic_energy": "O 78%"}, {"frequency_cm-1": 196, "symmetry": "Ag", "relative_intensity": null, "raman_active": true, "kinetic_energy": "O 89%"}, {"frequency_cm-1": 206, "symmetry": "Au", "relative_intensity": 5, "raman_active": false, "kinetic_energy": "O 73%, Ga 18%"}, {"frequency_cm-1": 212, "symmetry": "Ag", "relative_intensity": null, "raman_active": true, "kinetic_energy": "O 71%, Ga 17%"}, {"frequency_cm-1": 212, "symmetry": "Au", "relative_intensity": 4, "raman_active": false, "kinetic_energy": "O 76%"}, {"frequency_cm-1": 224, "symmetry": "Ag", "relative_intensity": null, "raman_active": true, "kinetic_energy": "O 78%, P 17%"}, {"frequency_cm-1": 236, "symmetry": "Ag", "relative_intensity": null, "raman_active": true, "kinetic_energy": "O 80%", "motion": "turns PO₄ groups"}, {"frequency_cm-1": 237, "symmetry": "Au", "relative_intensity": 6, "raman_active": false, "kinetic_energy": "O 77%"}, {"frequency_cm-1": 255, "symmetry": "Au", "relative_intensity": 8, "raman_active": false, "kinetic_energy": "O 85%"}, {"frequency_cm-1": 255, "symmetry": "Ag", "relative_intensity": null, "raman_active": true, "kinetic_energy": "O 87%"}, {"frequency_cm-1": 265, "symmetry": "Au", "relative_intensity": 5, "raman_active": false, "kinetic_energy": "O 88%"}, {"frequency_cm-1": 265, "symmetry": "Ag", "relative_intensity": null, "raman_active": true, "kinetic_energy": "O 79%, U 18%"}, {"frequency_cm-1": 301, "symmetry": "Ag", "relative_intensity": null, "raman_active": true, "kinetic_energy": "O 82%"}, {"frequency_cm-1": 301, "symmetry": "Au", "relative_intensity": 0, "raman_active": false, "kinetic_energy": "O 83%"}, {"frequency_cm-1": 322, "symmetry": "Au", "relative_intensity": 2, "raman_active": false, "kinetic_energy": "O 72%, Ga 22%"}, {"frequency_cm-1": 327, "symmetry": "Ag", "relative_intensity": null, "raman_active": true, "kinetic_energy": "O 71%, Ga 20%"}, {"frequency_cm-1": 347, "symmetry": "Ag", "relative_intensity": null, "raman_active": true, "kinetic_energy": "O 76%"}, {"frequency_cm-1": 349, "symmetry": "Au", "relative_intensity": 6, "raman_active": false, "kinetic_energy": "O 76%"}, {"frequency_cm-1": 360, "symmetry": "Ag", "relative_intensity": null, "raman_active": true, "kinetic_energy": "O 80%"}, {"frequency_cm-1": 361, "symmetry": "Au", "relative_intensity": 14, "raman_active": false, "kinetic_energy": "O 82%"}, {"frequency_cm-1": 392, "symmetry": "Au", "relative_intensity": 1, "raman_active": false, "kinetic_energy": "O 94%", "motion": "bends PO₄ groups"}, {"frequency_cm-1": 403, "symmetry": "Ag", "relative_intensity": null, "raman_active": true, "kinetic_energy": "O 91%", "motion": "bends PO₄ groups"}, {"frequency_cm-1": 428, "symmetry": "Au", "relative_intensity": 3, "raman_active": false, "kinetic_energy": "O 86%", "motion": "bends PO₄ groups"}, {"frequency_cm-1": 430, "symmetry": "Ag", "relative_intensity": null, "raman_active": true, "kinetic_energy": "O 88%", "motion": "bends PO₄ groups"}, {"frequency_cm-1": 470, "symmetry": "Ag", "relative_intensity": null, "raman_active": true, "kinetic_energy": "O 89%", "motion": "bends PO₄ groups"}, {"frequency_cm-1": 472, "symmetry": "Au", "relative_intensity": 4, "raman_active": false, "kinetic_energy": "O 81%", "motion": "bends PO₄ groups"}, {"frequency_cm-1": 485, "symmetry": "Au", "relative_intensity": 3, "raman_active": false, "kinetic_energy": "O 77%", "motion": "bends PO₄ groups"}, {"frequency_cm-1": 489, "symmetry": "Ag", "relative_intensity": null, "raman_active": true, "kinetic_energy": "O 80%", "motion": "bends PO₄ groups"}, {"frequency_cm-1": 535, "symmetry": "Au", "relative_intensity": 3, "raman_active": false, "kinetic_energy": "O 69%, P 30%", "motion": "bends PO₄ groups"}, {"frequency_cm-1": 539, "symmetry": "Ag", "relative_intensity": null, "raman_active": true, "kinetic_energy": "O 77%, P 22%", "motion": "bends PO₄ groups"}, {"frequency_cm-1": 547, "symmetry": "Au", "relative_intensity": 6, "raman_active": false, "kinetic_energy": "O 77%, P 20%", "motion": "bends PO₄ groups"}, {"frequency_cm-1": 553, "symmetry": "Ag", "relative_intensity": null, "raman_active": true, "kinetic_energy": "O 76%, P 23%", "motion": "bends PO₄ groups"}, {"frequency_cm-1": 577, "symmetry": "Ag", "relative_intensity": null, "raman_active": true, "kinetic_energy": "O 67%, P 32%", "motion": "bends PO₄ groups"}, {"frequency_cm-1": 588, "symmetry": "Au", "relative_intensity": 1, "raman_active": false, "kinetic_energy": "O 67%, P 27%", "motion": "bends PO₄ groups"}, {"frequency_cm-1": 604, "symmetry": "Au", "relative_intensity": 6, "raman_active": false, "kinetic_energy": "O 66%, P 28%", "motion": "bends PO₄ groups"}, {"frequency_cm-1": 604, "symmetry": "Ag", "relative_intensity": null, "raman_active": true, "kinetic_energy": "O 64%, P 29%", "motion": "bends PO₄ groups"}, {"frequency_cm-1": 643, "symmetry": "Au", "relative_intensity": 6, "raman_active": false, "kinetic_energy": "O 68%, P 31%", "motion": "bends PO₄ groups"}, {"frequency_cm-1": 672, "symmetry": "Ag", "relative_intensity": null, "raman_active": true, "kinetic_energy": "O 65%, P 25%", "motion": "bends PO₄ groups"}, {"frequency_cm-1": 672, "symmetry": "Au", "relative_intensity": 7, "raman_active": false, "kinetic_energy": "O 62%, P 28%", "motion": "bends PO₄ groups"}, {"frequency_cm-1": 678, "symmetry": "Ag", "relative_intensity": null, "raman_active": true, "kinetic_energy": "O 63%, P 28%", "motion": "bends PO₄ groups"}, {"frequency_cm-1": 818, "symmetry": "Au", "relative_intensity": 4, "raman_active": false, "kinetic_energy": "O 98%", "motion": "stretches U–O"}, {"frequency_cm-1": 836, "symmetry": "Ag", "relative_intensity": null, "raman_active": true, "kinetic_energy": "O 99%", "motion": "stretches U–O"}, {"frequency_cm-1": 907, "symmetry": "Au", "relative_intensity": 28, "raman_active": false, "kinetic_energy": "O 87%", "motion": "stretches U–O"}, {"frequency_cm-1": 916, "symmetry": "Ag", "relative_intensity": null, "raman_active": true, "kinetic_energy": "O 87%", "motion": "stretches U–O"}, {"frequency_cm-1": 993, "symmetry": "Au", "relative_intensity": 21, "raman_active": false, "kinetic_energy": "O 86%", "motion": "stretches P–O"}, {"frequency_cm-1": 996, "symmetry": "Ag", "relative_intensity": null, "raman_active": true, "kinetic_energy": "O 83%, P 16%", "motion": "stretches P–O"}, {"frequency_cm-1": 1000, "symmetry": "Au", "relative_intensity": 50, "raman_active": false, "kinetic_energy": "O 60%, P 40%", "motion": "stretches P–O antisymmetrically"}, {"frequency_cm-1": 1003, "symmetry": "Ag", "relative_intensity": null, "raman_active": true, "kinetic_energy": "O 69%, P 31%", "motion": "stretches P–O antisymmetrically"}, {"frequency_cm-1": 1007, "symmetry": "Au", "relative_intensity": 29, "raman_active": false, "kinetic_energy": "O 81%, P 18%", "motion": "stretches P–O"}, {"frequency_cm-1": 1024, "symmetry": "Au", "relative_intensity": 32, "raman_active": false, "kinetic_energy": "O 82%, P 17%", "motion": "stretches P–O"}, {"frequency_cm-1": 1024, "symmetry": "Ag", "relative_intensity": null, "raman_active": true, "kinetic_energy": "O 91%", "motion": "stretches P–O"}, {"frequency_cm-1": 1027, "symmetry": "Ag", "relative_intensity": null, "raman_active": true, "kinetic_energy": "O 75%, P 25%", "motion": "stretches P–O"}, {"frequency_cm-1": 1036, "symmetry": "Au", "relative_intensity": 41, "raman_active": false, "kinetic_energy": "O 75%, P 25%", "motion": "stretches P–O"}, {"frequency_cm-1": 1041, "symmetry": "Ag", "relative_intensity": null, "raman_active": true, "kinetic_energy": "O 63%, P 37%", "motion": "stretches P–O antisymmetrically"}, {"frequency_cm-1": 1046, "symmetry": "Ag", "relative_intensity": null, "raman_active": true, "kinetic_energy": "O 67%, P 33%", "motion": "stretches P–O antisymmetrically"}, {"frequency_cm-1": 1077, "symmetry": "Au", "relative_intensity": 100, "raman_active": false, "kinetic_energy": "O 59%, P 40%", "motion": "stretches P–O antisymmetrically"}, {"frequency_cm-1": 1078, "symmetry": "Ag", "relative_intensity": null, "raman_active": true, "kinetic_energy": "O 60%, P 40%", "motion": "stretches P–O antisymmetrically"}, {"frequency_cm-1": 1126, "symmetry": "Au", "relative_intensity": 11, "raman_active": false, "kinetic_energy": "O 60%, P 40%", "motion": "stretches P–O antisymmetrically"}, {"frequency_cm-1": 1142, "symmetry": "Au", "relative_intensity": 4, "raman_active": false, "kinetic_energy": "O 68%, P 32%", "motion": "stretches P–O antisymmetrically"}, {"frequency_cm-1": 1163, "symmetry": "Ag", "relative_intensity": null, "raman_active": true, "kinetic_energy": "O 62%, P 38%", "motion": "stretches P–O antisymmetrically"}]}, "structure": {"cell": {"a": 7.834, "b": 8.564, "c": 9.016, "alpha": 66.18, "beta": 70.22, "gamma": 83.58}, "sites": [["Cs", "2i", 0.1642, 0.1931, 0.4884], ["Ga", "2i", 0.2544, 0.9209, 0.012], ["U", "2i", 0.2848, 0.579, 0.6653], ["P", "2i", 0.027, 0.2356, 0.0566], ["P", "2i", 0.4578, 0.8266, 0.2833], ["O", "2i", 0.055, 0.7301, 0.7803], ["O", "2i", 0.0953, 0.0497, 0.1139], ["O", "2i", 0.1195, 0.7532, 0.027], ["O", "2i", 0.1319, 0.509, 0.5942], ["O", "2i", 0.1818, 0.3615, 0.9279], ["O", "2i", 0.2981, 0.8562, 0.4217], ["O", "2i", 0.3863, 0.0398, 0.7878], ["O", "2i", 0.41, 0.824, 0.1325], ["O", "2i", 0.4443, 0.6538, 0.7253], ["O", "2i", 0.4752, 0.3507, 0.6231]], "relaxed_in": "r²SCAN", "starting_structure": "a measured one from the Crystallography Open Database"}, "ground_state": {"method": "r²SCAN", "program": "dft", "energy_above_hull_meV_per_atom": 0, "magnetic_order": "none"}, "notes_on_the_results": {"notes": ["The Born charges, as means over directions and each element's atoms, are 1.36 for Cs, 3.00 for Ga, 4.93 for U, 3.73 for P and −1.68 for O. A line's dipole needn't follow from the mean Born charges, since their principal values run from 2.62 to 4.73 for P and from −3.87 to −0.56 for O."]}, "run_times": {"this_property": ["r²SCAN DFPT Γ-point phonons, permittivity and Born charges with their ground state (30 atoms, 36 k-points, 4×4×4 k-mesh for the field's response in a reduced basis): 75 min on 16 vCPUs (Intel Xeon)."]}}